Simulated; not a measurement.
{"formula": "SrCa3Zn", "space_group": "Cm", "property": "electric field gradients and quadrupole couplings", "method": {"name": "r²SCAN", "program": "dft", "known_error": "These runs use the DFT code's usual PAW data, as the ground state did."}, "notes": ["The gradients are for atoms at rest. Vzz is the tensor's principal value of largest size. A coupling is the size of eQVzz/h, for the isotope's tabulated quadrupole moment Q (Stone, IAEA, INDC(NDS)-0833, 2021). A site's number counts its element's sites in the structure's order.", "The gradients are those of the magnetic state, whose order, uneven filling of the orbitals or slight distortion can give a site a gradient or an asymmetry that the structure's symmetry forbids. Where it makes a site's atoms differ, the largest is given. An NQR line leaves out the hyperfine field of that order, which would split it.", "The remaining notes are on the crystal's structure and ground state.", "r²SCAN can give a metal moments that are too large, or that the real one lacks, and can choose the wrong order."], "caution": "Some of these results are doubtful; see the notes after them.", "values": {"sites": {"Sr1": {"Vzz_1e21_V_per_m2": -1.29, "asymmetry": 0.83, "isotope": "87Sr", "quadrupole_coupling_size_MHz": 9.49, "highest_NQR_line_MHz": 1.49}, "Sr2": {"Vzz_1e21_V_per_m2": -2.88, "asymmetry": 0.96, "isotope": "87Sr", "quadrupole_coupling_size_MHz": 21.3, "highest_NQR_line_MHz": 3.26}, "Ca1": {"Vzz_1e21_V_per_m2": 1.34, "asymmetry": 0.44, "isotope": "43Ca", "quadrupole_coupling_size_MHz": 1.32, "highest_NQR_line_MHz": 0.278}, "Ca2": {"Vzz_1e21_V_per_m2": -0.54, "asymmetry": 0.72, "isotope": "43Ca", "quadrupole_coupling_size_MHz": 0.531, "highest_NQR_line_MHz": 0.107}, "Ca3": {"Vzz_1e21_V_per_m2": -1.2, "asymmetry": 0.38, "isotope": "43Ca", "quadrupole_coupling_size_MHz": 1.19, "highest_NQR_line_MHz": 0.25}, "Ca4": {"Vzz_1e21_V_per_m2": 1.8, "asymmetry": 0.44, "isotope": "43Ca", "quadrupole_coupling_size_MHz": 1.78, "highest_NQR_line_MHz": 0.374}, "Ca5": {"Vzz_1e21_V_per_m2": 1.48, "asymmetry": 0.5, "isotope": "43Ca", "quadrupole_coupling_size_MHz": 1.46, "highest_NQR_line_MHz": 0.305}, "Ca6": {"Vzz_1e21_V_per_m2": -1.05, "asymmetry": 0.56, "isotope": "43Ca", "quadrupole_coupling_size_MHz": 1.04, "highest_NQR_line_MHz": 0.215}, "Zn1": {"Vzz_1e21_V_per_m2": -3.1, "asymmetry": 0.59, "Vzz_axis": "at 83° to its shortest bond (to Ca)", "isotope": "67Zn", "quadrupole_coupling_size_MHz": 9.14, "highest_NQR_line_MHz": 2.59}, "Zn2": {"Vzz_1e21_V_per_m2": -2.5, "asymmetry": 0.7, "Vzz_axis": "at 87° to its shortest bond (to Ca)", "isotope": "67Zn", "quadrupole_coupling_size_MHz": 7.38, "highest_NQR_line_MHz": 2.05}}}, "structure": {"cell": {"a": 13.712, "b": 4.17, "c": 14.511, "beta": 112.32}, "sites": [["Sr", "2a", 0, 0, 0], ["Sr", "2a", 0.1235, 0, 0.2915], ["Ca", "2a", 0.1271, 0, 0.6213], ["Ca", "2a", 0.2412, 0, 0.8996], ["Ca", "2a", 0.4395, 0, 0.3843], ["Ca", "2a", 0.4689, 0, 0.758], ["Ca", "2a", 0.7786, 0, 0.1423], ["Ca", "2a", 0.8074, 0, 0.5341], ["Zn", "2a", 0.4434, 0, 0.149], ["Zn", "2a", 0.7961, 0, 0.7573]], "relaxed_in": "r²SCAN", "starting_structure": "a calculated one from the Alexandria database"}, "ground_state": {"method": "r²SCAN", "program": "dft", "energy_above_hull_meV_per_atom": null, "magnetic_order": "ferromagnetic", "kind_of_order_is_decided_in_this_method": false}, "notes_on_the_results": {"notes": ["At Sr1, Sr2, Ca1, Ca2, Ca3, Ca4, Ca5 and Ca6, a coarser mesh of k-points may change the gradient by up to a quarter, or by 0.04 × 10²¹ V/m² where it is small.", "Where the asymmetry is near 1, Vzz's sign and axis say little.", "The remaining notes are on the crystal's structure and ground state.", "We don't give the energy above the hull, which is in doubt."]}, "run_times": {"this_property": ["r²SCAN single point with electric field gradients (10 atoms, 1,152 k-points, spin-polarised): 11 min on 16 vCPUs (Intel Xeon).", "r²SCAN single point with electric field gradients on a coarser k-mesh as a check (10 atoms, 480 k-points, spin-polarised): 4.2 min on 16 vCPUs (Intel Xeon).", "Together these used 4.1 vCPU-hours."]}}